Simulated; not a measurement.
{"formula": "ScZr2NbZn8", "space_group": "R3m", "property": "plasma frequency and Fermi velocity", "method": {"name": "r²SCAN", "program": "The DFT code and BoltzTraP2 26.3.1", "known_error": "In our tests on 28 metals, its plasma frequencies missed the measured ones by 13% in the median and were mostly too high, most of all in the magnets Fe and FeSn, at 1.7 and 2.6 times the measured."}, "notes": ["BoltzTraP2 interpolated the bands from 1064 irreducible k-points. The sums over the Fermi surface are at 300 K, without spin–orbit coupling. The plasma frequency is Drude's, unscreened. All electrons are taken to have one mean free path λ, which isn't calculated. Correlations that make electrons heavier are left out.", "These are the figures of the magnetic order that is given, and can change much with that order.", "The remaining notes are on the crystal's structure and ground state.", "r²SCAN can give a metal moments that are too large, or that the real one lacks, and can choose the wrong order."], "caution": "The crystal's structure or ground state is in some doubt; see the notes after the results.", "values": {"plasma_frequency_eV": 2.51, "rms_fermi_velocity_1e5_m_per_s": 3.17, "resistivity_times_mean_free_path_1e-16_ohm_m2": 27.0, "lowest_plasma_frequency_eV": 2.43, "highest_plasma_frequency_eV": 2.55, "resistivity_times_mean_free_path_along_best_axis_1e-16_ohm_m2": 24.3, "resistivity_times_mean_free_path_along_worst_axis_1e-16_ohm_m2": 34.7}, "structure": {"cell": {"a": 5.139, "c": 25.337}, "sites": [["Sc", "3a", 0, 0, 0], ["Zr", "3a", 0, 0, 0.1275], ["Zr", "3a", 0, 0, 0.6216], ["Nb", "3a", 0, 0, 0.4977], ["Zn", "3a", 0, 0, 0.3119], ["Zn", "3a", 0, 0, 0.8123], ["Zn", "9b", 0.166, 0.834, 0.3959], ["Zn", "9b", 0.1667, 0.8333, 0.8948]], "relaxed_in": "r²SCAN", "starting_structure": "a calculated one, made by putting other elements into a structure from the Materials Project or the Crystallography Open Database and relaxing it with the learned potential PET-OMat"}, "ground_state": {"method": "r²SCAN", "program": "dft", "energy_above_hull_meV_per_atom": 30, "magnetic_order": "antiferromagnetic", "kind_of_order_is_decided_in_this_method": false}, "notes_on_the_results": {"notes": ["The plasma frequency is 2.55 eV in the ab plane and 2.43 along c, with a root mean square of 2.51. On their own k-mesh, these sums have 0.39 states per eV and atom at the Fermi level.", "The resistivity times λ is 24.3 × 10⁻¹⁶ Ω m² in the ab plane and 34.7 along c, with a harmonic mean of 27.0.", "The remaining notes are on the crystal's structure and ground state.", "The magnetic order is undecided, since the lowest states are too close to rank with confidence."]}, "run_times": {"this_property": ["r²SCAN single point with band energies, 10 runs (24 atoms, 256 k-points, spin-polarised): from 63 s (bands at 30 k-points) to 6.1 min (bands at 532 k-points) on 16 vCPUs (AMD EPYC), summing to 39 min.", "BoltzTraP2, band interpolation and Boltzmann transport, 5 runs (24 atoms, 30 bands): from 6 s (30 irreducible k-points) to 20 s (1,064 irreducible k-points) on 4 vCPUs (AMD EPYC), summing to 46 s.", "Together these used 11 vCPU-hours."]}}